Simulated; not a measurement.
{"material": "amorphous SiO₂/largely crystalline HfO₂ with an oxide layer of 50% Cs and 50% Tl", "family": "dipole layers between amorphous silica and largely crystalline hafnia", "design": {"dopant": "Tl", "codopant": "Cs", "share": 50}, "added_cations_1e14_per_cm2": {"Cs": 3.63, "Tl": 3.63}, "method": "Learned potentials made this structure. NEP89 quenched the two films, and PET-MAD relaxed them, and then, with every mass set to 25 u, melted the middle of the stack at 5000 K, held it at 3200 K for 4.5 ps, cooled it to 1400 K in 9 ps and then to 100 K, and relaxed it. r²SCAN at 500 eV (PAW, Γ point, dipole correction) then relaxed it for up to 12 steps, towards 0.12 eV/Å. Atoms tagged 0 stayed where the potentials put them, and those tagged 2 moved as one body. The undoped stacks' and crystalline oxides' values were calculated beforehand in the DFT code, with the same PAW files. A threshold shift is the vacuum step of a blank, which is the same stack with a layer of HfO₂, less this stack's.", "check_against_measurements": "This method missed its check: for six elements, differences between mean shifts were 0.32 V off, where 0.25 was allowed and predicting no change gives 0.44. That supports a large change's direction, and not its size. The other quantities are unchecked. No measured shift was compared for Cs. No measured shift was compared for Tl.", "limits": "There is no silicon channel, gate metal or fixed charge, and the layer was put at the interface by hand. The potentials have no explicit long-range electrostatics. PET-MAD's energies favour large dipoles more than r²SCAN's do, so it probably exaggerates differences between layers. The slab's free faces can set its gap. The melt's height is fixed by an assumed volume for each oxide, which the added thickness mostly repeats.", "note": "This is one small glass. Its step scatters from glass to glass by 0.6 to 1.2 V, depending on the layer, so only the mean of many is a prediction. A state's shares are as the DFT code divides it among the atoms, and another division would give other shares.", "zero_of_the_shifts": "The blank only adds HfO₂ to HfO₂, which should shift nothing, yet its vacuum step lies 0.26 ± 0.05 V from that of the stack with no layer, for an unknown cause. So the zero of these shifts is unsure by about that much, and those from the blank were mostly more negative than the measured ones.", "threshold_shift_of_all_cells_V": {"mean": -1.722, "standard_error": 0.103, "cells": 122, "mean_from_the_stack_with_no_layer": -1.457}, "r2SCAN": {"vacuum_step_hafnia_less_silica_eV": -0.1, "slab_gap_eV": 3.182, "highest_filled_state_shares": {"O": 0.62, "Si": 0.0, "Hf": 0.04, "Tl": 0.32, "Cs": 0.02}, "lowest_empty_state_shares": {"O": 0.36, "Si": 0.04, "Hf": 0.13, "Tl": 0.39, "Cs": 0.08}, "threshold_shift_V": -1.741, "largest_force_left_eV_per_angstrom": 0.243, "dopants": {"Cs": {"effective_coordination_number": 4.27, "oxygen_bond_angstrom": 3.063, "share_of_its_oxygens_on_Si": 0.71, "share_of_its_oxygens_on_Hf": 0.29}, "Tl": {"effective_coordination_number": 1.89, "oxygen_bond_angstrom": 2.313, "share_of_its_oxygens_on_Si": 0.0, "share_of_its_oxygens_on_Hf": 1.0}}, "Si_O_Si_bridges": 46, "oxygens_on_one_Si": 3, "O_O_bonds": 0}, "structure_from_the_learned_potentials": {"cell_angstrom": [10.5, 10.5, 30.0], "elements": "O Si O Si O O Si Si O Si O Si O O O O Si O O O O Si Si O O O Si O O O O O Si O O O O Si O O O O Si O O Si Si Si O O O Si O O Si O O O O O O Si Si O O O O O Si Si Si Si O Hf O O Hf O O O Hf Hf O O O Hf O Hf O Hf O O Hf O O O O Hf O O O O O Hf Hf O O Hf Hf O O Hf Hf O Hf O O Hf O O O O O O O O Hf O Hf O Hf O O O O O O Hf O O O Hf Hf Hf Tl O O Tl Tl Cs Cs Cs Tl O O Cs", "tags": "001110000111110001010111100110010101011101101011111100110110000000000011112222222112121111212222121111112121222222222121111222211122121211112111111111111111", "positions_angstrom": [[10.264, 2.8, 5.506], [2.263, 7.018, 7.05], [4.912, 8.338, 13.088], [6.076, 7.207, 12.909], [8.023, 1.276, 14.903], [3.798, 2.827, 8.295], [10.419, 5.594, 7.546], [8.931, 3.667, 6.014], [3.517, 6.931, 6.047], [7.304, 10.476, 14.468], [5.759, 1.916, 9.759], [4.393, 2.808, 9.822], [1.174, 6.372, 11.02], [5.139, 9.998, 10.903], [2.628, 7.058, 8.631], [5.298, 7.05, 7.871], [6.586, 6.3, 8.463], [7.248, 7.928, 11.993], [7.691, 7.498, 8.528], [9.46, 7.723, 10.55], [1.378, 5.684, 6.867], [9.022, 0.3, 9.855], [4.938, 9.886, 12.514], [9.142, 1.957, 9.715], [10.256, 10.357, 10.815], [4.754, 1.205, 6.354], [3.985, 2.627, 6.691], [7.531, 0.175, 10.456], [2.102, 0.788, 10.644], [5.816, 10.239, 8.324], [1.142, 0.468, 6.136], [5.479, 5.787, 12.396], [9.658, 3.0, 8.576], [3.552, 0.144, 12.82], [2.437, 2.69, 6.142], [1.802, 2.033, 13.096], [10.167, 6.987, 8.322], [8.307, 7.867, 13.265], [4.506, 4.369, 10.176], [9.406, 5.115, 11.646], [7.506, 3.908, 5.228], [1.978, 8.733, 10.649], [6.044, 0.307, 9.826], [3.308, 9.922, 7.446], [9.806, 7.338, 12.982], [5.055, 7.336, 6.284], [1.231, 10.068, 10.141], [9.108, 8.004, 9.013], [6.335, 5.994, 10.015], [7.171, 6.97, 14.136], [9.039, 9.619, 8.706], [4.969, 5.732, 10.83], [1.452, 8.335, 6.542], [1.031, 9.946, 8.542], [2.332, 7.212, 10.23], [3.796, 2.356, 11.26], [5.306, 8.948, 6.06], [3.775, 6.802, 10.842], [8.37, 9.306, 14.015], [5.923, 6.235, 5.418], [10.247, 4.506, 8.728], [1.723, 9.815, 7.121], [6.281, 4.722, 5.99], [6.855, 5.044, 7.479], [4.933, 3.802, 6.062], [8.547, 2.899, 7.397], [9.44, 5.187, 6.324], [0.447, 2.175, 7.991], [0.943, 2.064, 6.421], [4.836, 10.209, 7.018], [2.736, 1.387, 12.031], [10.068, 6.505, 11.472], [4.143, 5.309, 21.071], [0.606, 9.578, 18.979], [0.626, 6.45, 24.708], [0.621, 8.892, 24.77], [9.375, 2.504, 24.347], [2.372, 6.5, 22.75], [4.121, 6.449, 24.707], [2.373, 1.252, 22.766], [2.372, 7.746, 24.339], [4.138, 3.963, 19.095], [9.202, 2.78, 18.952], [9.372, 9.224, 22.957], [2.367, 5.368, 19.029], [5.875, 2.504, 24.347], [4.077, 0.068, 21.117], [5.858, 1.4, 20.622], [4.138, 9.026, 17.38], [2.504, 6.558, 20.585], [5.869, 6.504, 22.749], [0.813, 9.275, 17.105], [0.625, 5.087, 23.232], [2.373, 3.97, 22.95], [7.624, 8.892, 24.772], [0.623, 3.649, 24.766], [7.66, 0.074, 21.131], [9.372, 7.748, 24.34], [7.632, 2.576, 20.994], [5.874, 10.354, 19.234], [7.489, 7.761, 20.766], [4.384, 7.766, 20.344], [4.143, 2.555, 20.749], [9.295, 6.547, 20.61], [4.123, 10.339, 23.248], [0.564, 2.71, 20.681], [9.376, 6.5, 22.753], [0.618, 3.984, 18.891], [7.624, 10.34, 23.25], [5.874, 3.975, 22.952], [7.624, 1.207, 24.725], [2.373, 2.502, 24.348], [0.623, 10.339, 23.248], [9.377, 3.97, 22.948], [7.626, 5.086, 23.229], [0.626, 1.205, 24.724], [4.121, 8.89, 24.768], [9.399, 1.474, 20.61], [4.124, 1.204, 24.723], [0.596, 0.138, 21.05], [2.383, 2.853, 18.97], [9.292, 5.271, 19.1], [0.474, 3.728, 17.003], [5.874, 9.228, 22.96], [7.626, 3.649, 24.762], [5.874, 1.256, 22.766], [5.872, 7.746, 24.339], [9.717, 8.188, 19.607], [7.8, 9.281, 19.468], [9.289, 0.148, 19.017], [4.123, 5.086, 23.231], [2.372, 9.225, 22.957], [7.628, 5.252, 21.125], [9.374, 1.251, 22.767], [7.063, 8.231, 17.997], [7.621, 6.452, 24.703], [4.246, 4.019, 17.181], [2.326, 1.58, 20.619], [0.644, 5.735, 21.063], [2.061, 8.224, 19.569], [4.122, 3.647, 24.764], [7.606, 3.918, 19.52], [3.949, 9.452, 19.325], [5.893, 6.529, 20.653], [2.256, 7.489, 16.721], [5.978, 5.326, 19.069], [2.383, 0.256, 19.061], [8.707, 3.322, 16.444], [6.091, 9.323, 16.482], [2.902, 1.665, 16.346], [1.189, 4.595, 14.085], [7.613, 3.124, 12.33], [5.448, 5.824, 16.53], [5.994, 2.748, 19.043], [6.153, 0.133, 13.318], [0.659, 10.043, 14.257]]}, "structure_after_r2SCAN": {"cell_angstrom": [10.5, 10.5, 30.0], "elements": "O Si O Si O O Si Si O Si O Si O O O O Si O O O O Si Si O O O Si O O O O O Si O O O O Si O O O O Si O O Si Si Si O O O Si O O Si O O O O O O Si Si O O O O O Si Si Si Si O Hf O O Hf O O O Hf Hf O O O Hf O Hf O Hf O O Hf O O O O Hf O O O O O Hf Hf O O Hf Hf O O Hf Hf O Hf O O Hf O O O O O O O O Hf O Hf O Hf O O O O O O Hf O O O Hf Hf Hf Tl O O Tl Tl Cs Cs Cs Tl O O Cs", "tags": "001110000111110001010111100110010101011101101011111100110110000000000011112222222112121111212222121111112121222222222121111222211122121211112111111111111111", "positions_angstrom": [[10.264, 2.8, 5.506], [2.263, 7.018, 7.05], [4.926, 8.414, 13.037], [6.109, 7.312, 12.874], [8.201, 1.483, 14.544], [3.798, 2.827, 8.295], [10.419, 5.594, 7.546], [8.931, 3.667, 6.014], [3.517, 6.931, 6.047], [7.487, 10.651, 14.208], [5.744, 1.936, 9.765], [4.375, 2.823, 9.842], [1.2, 6.37, 10.993], [5.098, 10.034, 10.868], [2.628, 7.058, 8.631], [5.298, 7.05, 7.871], [6.586, 6.3, 8.463], [7.255, 7.916, 11.858], [7.691, 7.498, 8.528], [9.516, 7.789, 10.518], [1.378, 5.684, 6.867], [9.011, 0.302, 9.845], [4.934, 9.963, 12.486], [9.135, 1.954, 9.699], [10.24, 10.352, 10.794], [4.754, 1.205, 6.354], [3.985, 2.627, 6.691], [7.52, 0.17, 10.436], [2.082, 0.797, 10.63], [5.816, 10.239, 8.324], [1.142, 0.468, 6.136], [5.503, 5.865, 12.416], [9.658, 3.0, 8.576], [3.54, 0.188, 12.817], [2.437, 2.69, 6.142], [1.737, 2.044, 13.087], [10.167, 6.987, 8.322], [8.362, 7.987, 13.096], [4.511, 4.383, 10.211], [9.391, 5.122, 11.426], [7.506, 3.908, 5.228], [1.993, 8.745, 10.635], [6.035, 0.329, 9.821], [3.308, 9.922, 7.446], [9.799, 7.276, 12.908], [5.055, 7.336, 6.284], [1.216, 10.067, 10.147], [9.11, 8.028, 8.99], [6.347, 5.976, 10.008], [7.21, 7.242, 14.108], [9.026, 9.64, 8.668], [4.993, 5.752, 10.849], [1.452, 8.335, 6.542], [1.031, 9.946, 8.542], [2.352, 7.228, 10.229], [3.744, 2.379, 11.265], [5.306, 8.948, 6.06], [3.8, 6.822, 10.832], [8.528, 9.517, 13.588], [5.923, 6.235, 5.418], [10.247, 4.506, 8.728], [1.723, 9.815, 7.121], [6.281, 4.722, 5.99], [6.855, 5.044, 7.479], [4.933, 3.802, 6.062], [8.547, 2.899, 7.397], [9.44, 5.187, 6.324], [0.447, 2.175, 7.991], [0.943, 2.064, 6.421], [4.836, 10.209, 7.018], [2.68, 1.392, 12.032], [10.078, 6.513, 11.405], [5.193, 4.919, 20.983], [1.712, 9.242, 18.899], [1.693, 6.097, 24.607], [1.688, 8.538, 24.668], [10.442, 2.15, 24.245], [3.438, 6.146, 22.648], [5.188, 6.095, 24.605], [3.439, 0.898, 22.664], [3.438, 7.392, 24.237], [5.206, 3.583, 19.001], [10.306, 2.514, 18.912], [10.439, 8.871, 22.855], [3.506, 5.035, 18.94], [6.941, 2.15, 24.246], [5.152, -0.29, 21.031], [6.939, 1.002, 20.517], [5.257, 8.442, 17.409], [3.585, 6.21, 20.507], [6.936, 6.15, 22.647], [1.948, 8.953, 17.024], [1.692, 4.733, 23.13], [3.439, 3.616, 22.848], [8.69, 8.538, 24.67], [1.69, 3.295, 24.664], [8.756, -0.289, 20.977], [10.439, 7.394, 24.238], [8.696, 2.223, 20.932], [6.917, 9.953, 19.131], [8.462, 7.367, 20.291], [5.422, 7.396, 20.353], [5.226, 2.181, 20.622], [10.31, 6.239, 20.47], [5.19, 9.985, 23.146], [1.649, 2.38, 20.66], [10.442, 6.146, 22.651], [1.744, 3.74, 18.974], [8.691, 9.986, 23.148], [6.941, 3.621, 22.851], [8.691, 0.853, 24.623], [3.44, 2.148, 24.246], [1.69, 9.985, 23.147], [10.443, 3.616, 22.846], [8.693, 4.732, 23.127], [1.693, 0.851, 24.623], [5.188, 8.537, 24.666], [10.485, 1.14, 20.528], [5.191, 0.851, 24.622], [1.686, -0.201, 20.949], [3.406, 2.517, 18.908], [10.264, 5.001, 18.953], [1.607, 3.617, 17.031], [6.941, 8.875, 22.858], [8.693, 3.295, 24.661], [6.94, 0.902, 22.664], [6.939, 7.393, 24.237], [10.791, 7.888, 19.514], [8.916, 9.015, 19.188], [10.447, -0.118, 18.889], [5.189, 4.732, 23.129], [3.439, 8.871, 22.855], [8.681, 4.924, 21.038], [10.44, 0.897, 22.665], [8.527, 8.496, 17.376], [8.688, 6.098, 24.601], [5.327, 3.56, 17.09], [3.403, 1.216, 20.535], [1.683, 5.325, 20.855], [3.125, 7.89, 19.545], [5.189, 3.294, 24.662], [8.653, 3.543, 19.466], [4.995, 9.048, 19.286], [6.922, 6.13, 20.568], [3.368, 7.217, 16.427], [7.016, 4.946, 18.966], [3.494, -0.088, 18.955], [9.94, 3.616, 16.539], [6.879, 9.322, 16.299], [3.714, 1.502, 16.159], [1.724, 4.747, 13.74], [7.583, 3.265, 12.321], [6.71, 5.213, 16.381], [7.092, 2.35, 18.951], [6.161, 0.233, 13.23], [0.476, 10.473, 15.008]]}, "run_times": ["melt and quench of 2 cells with the learned potential PET-MAD, 64 runs (156 atoms): 1,880 to 4,487 s each on 4 vCPUs (AMD EPYC, Intel Xeon).", "r²SCAN relaxation, 124 runs (156 atoms): 123 to 1,184 s each on 16 vCPUs (AMD EPYC, Intel Xeon).", "HSE06 single point, 4 runs (156 atoms): 455 to 1,571 s each on 16 vCPUs (AMD EPYC, Intel Xeon)."]}